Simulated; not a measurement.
{"material": "amorphous Ta₂O₅", "defect": "In in place of Ta", "method": "These results are calculated by density functional theory, in the hybrid HSE06 unless a key names another functional. The film is modelled by 6 periodic cells, with no surface, which were chosen from 8 for a low energy and a wide gap. First the learned potential PET-MAD-S 1.6 quenched them from the melt at about 70 K/ps, with springs to keep hot anions from pairing. r²SCAN then aged each by keeping whichever of over 100 local disturbances lowered it, and r²SCAN+rVV10 relaxed it to zero stress. Plain r²SCAN then relaxed its atoms once more. Each site is a random Ta atom of a cell. The film only relaxes about the defect, and isn't melted or annealed with it, so an impurity that was there during growth may be bonded otherwise. Our plane-wave PAW DFT code relaxed each charge at fixed volume and spin, first in r²SCAN (500 eV) from distorted starts and from the neighbouring charges' structures, and then in HSE06 (450 eV) from the best of those, at Γ. Spin–orbit coupling and zero-point motion are left out. Charged cells have Kumagai and Oba's correction, and vertical levels that of Gake et al., both in our own code, with the film's dielectric constants from perturbation theory in r²SCAN, at Γ in one to three of its cells.", "known_error": "In our tests, mostly on vacancies, H and main-group guests in oxides and nitrides, a site's thermodynamic level in HSE06 moved by 0.05 eV in VASP at the same structures (root mean square), by 0.2 in a cell four times as large, and by 0.2 with 60% more starts, which moved a mean of six sites by 0.1. Most hardly moved, and a few by 1 eV or more. Those starts moved HSE06's vertical levels by 0.4 eV, and formation energies in both HSE06 and r²SCAN by 0.2, apart from two sites in Si₃N₄. Where we compared them, HSE06's gaps of such cells lay from about 1.5 eV under measured ones (SiO₂ and AlN) to about 1 over (Nb₂O₅), so whether a level near an edge is in a real film's gap isn't settled.", "check_against_measurements": "In HSE06, eleven vertical levels in amorphous oxides were 0.9 eV from measured absorption, photoemission and detrapping energies (root mean square), which misses our bar of 0.6, though an absorption also has the attraction that these leave out. The error in a change was 1.2 eV, against 2.1 for predicting none. HSE06's thermodynamic levels in two silicate glasses failed against redox potentials in melts: under 80% of pairs were in order, and changes were worse than predicting none. A melt compensates each charge and these cells don't, and the errors follow the defect's charge, by about 1 eV for each unit.", "definitions": "A level is the Fermi level at which two relaxed charges are equal in energy, whatever barrier lies between them. A vertical level keeps the atoms of its first charge, and has no attraction between electron and hole. Each method's edges are its own highest filled and lowest empty levels of the same cell with nothing added. They can be tail states, and they and the film's own traps can lie on the miscoordinated atoms that a fast quench leaves. U is the level at which a charge gains an electron less that at which it loses one. It is given only at sites where every carrier is on or beside the defect, and the spin on the In changes in both steps with no bond between anions made or broken, so its mean needn't be the difference of the mean levels. A carrier counts as spread if under about half of it lies in a sphere of 15 atoms' volume. So small a cell can't hold a shallow, hydrogen-like state. A state with no unpaired electron is spin-restricted. Each method has its own state of each charge, which is the lowest that it found, except that one with a spread carrier has to be 0.7 eV lower to count, and one with a carrier trapped elsewhere 0.5 eV. Charges that weren't tried can be lower, as the film itself can trap further carriers. A bond is any contact within 0.45 Å of the covalent radii's sum that no third atom bridges at over 80°. Formation energies have the Fermi level at the method's own valence edge, and exchange atoms with tetragonal In and bcc Ta. They leave out what the glass itself gained, where undoing the defect shows a gain. If the In held all the change, its formal valence would be the charge plus 5. An atom's spin or share is that in its Voronoi cell.", "charges_tried": ["0", "−1", "−2", "−3", "−4"], "site": "5 of 6", "place_angstrom": [6.16, 9.85, 5.91], "bonds_of_the_Ta_that_was_there_in_r2scan": "O at 1.91, O at 1.92, O at 1.94, O at 2.02, O at 2.09, O at 2.10 Å", "the_host_cells_atoms_by_number_of_bonds_in_r2scan": {"O": {"2": 46, "3": 28, "4": 1}, "Ta": {"5": 4, "6": 22, "7": 4}}, "structure_before_relaxing_made_from_the_r2scan_host": {"lattice_angstrom": [[11.188, -0.169, 0.145], [-0.169, 11.082, -0.002], [0.145, -0.003, 11.201]], "positions_angstrom": {"O1": [6.1, 0.51, 3.44], "O2": [3.11, 2.19, 7.35], "O3": [4.38, 4.87, 0.02], "O4": [6.13, 5.09, 5.58], "O5": [0.82, 10.47, 2.0], "O6": [4.6, 9.61, 4.82], "O7": [9.09, 10.78, 1.97], "O8": [0.57, 0.98, 8.39], "O9": [0.73, 4.13, 7.54], "O10": [9.71, 7.68, 3.4], "O11": [3.5, 2.63, 1.59], "O12": [9.59, 8.35, 9.29], "O13": [4.01, 9.97, 1.25], "O14": [8.76, 10.92, 9.41], "O15": [4.6, 9.09, 10.07], "O16": [3.33, 5.51, 2.93], "O17": [3.1, 0.1, 9.02], "O18": [5.71, 1.5, 1.23], "O19": [4.59, 2.23, 10.13], "O20": [6.05, 4.83, 8.09], "O21": [6.39, 0.8, 9.21], "O22": [9.71, 0.14, 6.88], "O23": [9.81, 6.3, 5.38], "O24": [10.11, 3.0, 6.06], "O25": [3.86, 6.84, 5.2], "O26": [0.37, 4.98, 4.87], "O27": [10.15, 3.55, 3.37], "O28": [6.95, 10.17, 12.5], "O29": [2.79, 3.98, 9.33], "O30": [-0.03, 6.55, 7.56], "O31": [8.14, 2.35, 8.05], "O32": [9.14, 8.61, 0.85], "O33": [0.93, 9.66, 8.52], "O34": [7.57, 3.11, 5.21], "O35": [7.09, 9.66, 7.77], "O36": [0.01, 6.6, 10.35], "O37": [0.49, 1.55, 3.14], "O38": [0.89, 6.17, 2.88], "O39": [8.79, 1.08, 3.94], "O40": [1.52, 7.44, 5.15], "O41": [5.89, 5.18, 2.36], "O42": [2.36, 9.25, 3.44], "O43": [8.45, 7.59, 7.0], "O44": [1.82, 1.86, 10.88], "O45": [2.09, 7.64, 9.39], "O46": [1.74, 10.23, 5.74], "O47": [2.69, 7.3, 1.06], "O48": [7.92, 6.28, 9.79], "O49": [4.79, 10.83, 7.16], "O50": [7.19, 0.45, 6.14], "O51": [6.9, 3.79, 10.48], "O52": [0.43, 8.21, 1.3], "O53": [1.65, 4.66, 0.56], "O54": [2.71, 4.32, 5.5], "O55": [5.72, 6.98, 11.16], "O56": [10.16, 5.57, 1.59], "O57": [7.99, 1.14, 0.3], "O58": [3.09, 0.8, 3.71], "O59": [7.5, 2.82, 2.52], "O60": [0.53, 1.07, 5.44], "O61": [8.24, 5.35, 3.58], "O62": [7.25, 9.03, 10.39], "O63": [5.06, 3.07, 3.88], "O64": [3.33, 8.65, 7.23], "O65": [7.87, 9.23, 5.02], "O66": [10.68, -0.37, -0.19], "O67": [5.18, 7.85, 2.11], "O68": [5.91, 7.12, 8.54], "O69": [3.61, 5.64, 7.52], "O70": [5.64, 2.48, 7.24], "O71": [10.62, 9.77, 4.23], "O72": [2.04, 9.85, 10.88], "O73": [10.64, 8.9, 6.71], "O74": [8.71, 4.79, 7.34], "O75": [5.92, 7.94, 6.22], "Ta76": [8.67, 10.23, 11.2], "Ta77": [4.54, 1.67, 2.87], "Ta78": [6.48, 2.0, 10.72], "Ta79": [6.83, 4.14, 3.71], "Ta80": [2.9, 3.38, -0.1], "Ta81": [3.0, 8.69, 5.35], "Ta82": [2.57, 3.99, 7.44], "Ta83": [1.21, 0.3, 10.06], "Ta84": [7.77, 7.99, 8.67], "Ta85": [10.18, 5.46, 3.55], "Ta86": [0.65, 6.26, 0.85], "Ta87": [8.11, 0.46, 7.83], "Ta88": [3.06, 9.19, 9.05], "Ta89": [5.53, 8.94, 0.55], "Ta90": [11.35, 10.69, 7.07], "Ta91": [5.21, 6.3, 6.72], "Ta92": [6.24, 5.57, 9.9], "Ta93": [4.51, 6.12, 1.58], "Ta94": [7.18, 3.6, 6.96], "Ta95": [10.26, 9.18, 2.29], "Ta96": [4.57, 1.22, 8.19], "Ta97": [10.3, 2.02, 4.45], "Ta98": [7.61, 0.88, 2.38], "Ta99": [10.47, 4.8, 6.7], "Ta100": [0.14, 7.77, 8.89], "Ta101": [9.44, 8.26, 5.37], "Ta102": [1.36, 0.01, 3.9], "Ta103": [2.2, 5.79, 4.43], "Ta104": [2.3, 9.15, 1.49], "In105": [6.16, 9.85, 5.91]}}, "gap_in_hse06_ev": 4.89, "gap_in_r2scan_ev": 3.77, "levels": [{"charges": "0/−1", "above_valence_edge_in_hse06_ev": 2.6, "below_conduction_edge_in_hse06_ev": 2.29, "above_valence_edge_in_r2scan_ev": 1.62, "notes_on_hse06": ["Here the spin changes on the atoms beside the In, and hardly on the In itself."]}, {"charges": "−1/−2", "above_valence_edge_in_hse06_ev": 1.45, "below_conduction_edge_in_hse06_ev": 3.43, "above_valence_edge_in_r2scan_ev": 0.8, "notes_on_hse06": ["Here the spin changes on the atoms beside the In, and hardly on the In itself."]}, {"charges": "−2/−3", "above_valence_edge_in_hse06_ev": 4.82, "below_conduction_edge_in_hse06_ev": 0.07, "above_valence_edge_in_r2scan_ev": 4.0}, {"charges": "−3/−4", "above_valence_edge_in_hse06_ev": 3.92, "below_conduction_edge_in_hse06_ev": 0.97, "above_valence_edge_in_r2scan_ev": 3.18}, {"charges": "0/−2", "above_valence_edge_in_hse06_ev": 2.03, "below_conduction_edge_in_hse06_ev": 2.86, "above_valence_edge_in_r2scan_ev": 1.21}, {"charges": "−2/−4", "above_valence_edge_in_hse06_ev": 4.37, "below_conduction_edge_in_hse06_ev": 0.52, "above_valence_edge_in_r2scan_ev": 3.59}], "vertical_levels": [{"from_charge": "−1", "to_charge": "−2", "above_valence_edge_in_hse06_ev": 3.24, "below_conduction_edge_in_hse06_ev": 1.65}, {"from_charge": "−2", "to_charge": "−1", "above_valence_edge_in_hse06_ev": 0.12, "below_conduction_edge_in_hse06_ev": 4.77}, {"from_charge": "−3", "to_charge": "−2", "above_valence_edge_in_hse06_ev": 2.7, "below_conduction_edge_in_hse06_ev": 2.19}, {"from_charge": "−3", "to_charge": "−4", "above_valence_edge_in_hse06_ev": 4.98, "below_conduction_edge_in_hse06_ev": -0.09, "notes_on_hse06": ["Here it lies within the conduction band."]}, {"from_charge": "−4", "to_charge": "−3", "above_valence_edge_in_hse06_ev": 2.84, "below_conduction_edge_in_hse06_ev": 2.04}], "u_by_charge_in_hse06_ev": {"−3": -0.9}, "states_in_hse06": [{"charge": "0", "unpaired_electrons": 0, "carriers": "on or beside the defect", "lowest_of_the_charges_tried_at_fermi_levels": "below 2.03 eV", "formation_energy_in_r2scan_ev": 7.19, "bonds_of_the_added_In": "O at 2.10, O at 2.11, O at 2.18, O at 2.25, O at 2.26 Å", "new_bonds_between_anions": ["O6–O75 at 1.44 Å"], "other_minima": [{"uncorrected_energy_over_this_in_hse06_ev": 0.15, "unpaired_electrons": 0}], "unpaired_electrons_tried_in_either_method": [0, 2], "starts": {"HSE06": 3, "r²SCAN": 27}, "largest_force_ev_per_angstrom": 0.018, "relaxed_positions_of_atoms_that_moved_over_0.15_angstrom": {"O3": [4.09, 4.83, 0.11], "O4": [5.93, 5.52, 5.08], "O6": [4.88, 8.98, 4.97], "O9": [0.82, 4.19, 7.42], "O12": [9.58, 8.4, 9.13], "O14": [8.88, 10.93, 9.63], "O19": [4.58, 2.22, 10.3], "O20": [6.42, 5.02, 7.69], "O21": [6.21, 0.62, 9.3], "O22": [9.7, 0.18, 7.1], "O25": [3.69, 6.81, 5.33], "O29": [2.73, 3.81, 9.29], "O31": [7.97, 2.27, 8.87], "O34": [7.44, 3.54, 5.39], "O35": [7.18, 9.82, 7.76], "O41": [5.9, 5.09, 2.18], "O42": [2.55, 9.25, 3.48], "O43": [8.31, 7.62, 6.83], "O48": [7.98, 6.39, 9.63], "O49": [4.83, 11.17, 6.78], "O50": [7.37, 1.3, 6.56], "O51": [6.69, 3.94, 10.4], "O53": [1.48, 4.59, 0.49], "O55": [5.66, 6.85, 10.97], "O65": [8.06, 9.45, 4.96], "O66": [10.74, -0.5, 0.0], "O67": [5.3, 7.77, 1.97], "O68": [5.97, 7.25, 8.3], "O69": [3.87, 5.45, 7.49], "O70": [5.53, 2.76, 7.74], "O74": [8.89, 4.45, 7.64], "O75": [5.64, 8.25, 5.94], "Ta76": [8.63, 10.2, 11.34], "Ta79": [6.8, 4.31, 3.72], "Ta84": [7.78, 8.14, 8.51], "Ta87": [8.13, 0.46, 8.13], "Ta91": [5.25, 6.37, 6.54], "Ta92": [6.36, 5.67, 9.63], "Ta94": [7.32, 3.29, 7.21], "In105": [6.37, 10.59, 5.46]}}, {"charge": "−1", "unpaired_electrons": 1, "carriers": "on or beside the defect", "formation_energy_in_r2scan_ev": 8.81, "correction_included_in_hse06_ev": 0.07, "bonds_of_the_added_In": "O at 2.08, O at 2.09, O at 2.12, O at 2.22, O at 2.26 Å", "atoms_with_most_spin": [{"atom": "O75", "spin": 0.7, "from_the_added_atom_angstrom": 2.2, "bonds": "Ta at 1.96, In at 2.22 Å"}, {"atom": "O6", "spin": 0.24, "from_the_added_atom_angstrom": 2.1, "bonds": "Ta at 1.85, In at 2.08 Å"}], "other_minima": [{"uncorrected_energy_over_this_in_hse06_ev": 0.19, "unpaired_electrons": 1}, {"uncorrected_energy_over_this_in_hse06_ev": 0.74, "unpaired_electrons": 1}], "unpaired_electrons_tried_in_either_method": [1], "starts": {"HSE06": 4, "r²SCAN": 19}, "largest_force_ev_per_angstrom": 0.034, "relaxed_positions_of_atoms_that_moved_over_0.15_angstrom": {"O1": [6.15, 0.46, 3.58], "O2": [3.12, 2.14, 7.2], "O3": [4.08, 4.84, 0.13], "O4": [5.89, 5.5, 5.09], "O6": [4.54, 9.29, 4.61], "O14": [8.84, 10.95, 9.63], "O16": [3.4, 5.64, 3.02], "O19": [4.6, 2.22, 10.32], "O20": [6.45, 5.03, 7.72], "O21": [6.2, 0.6, 9.31], "O22": [9.69, 0.13, 7.12], "O25": [3.69, 6.84, 5.43], "O29": [2.72, 3.77, 9.31], "O31": [7.95, 2.25, 8.95], "O34": [7.48, 3.62, 5.43], "O35": [7.16, 9.8, 7.77], "O41": [5.88, 5.07, 2.21], "O43": [8.35, 7.62, 6.88], "O45": [2.08, 7.56, 9.26], "O48": [7.99, 6.39, 9.68], "O49": [4.92, 11.2, 6.78], "O50": [7.45, 1.4, 6.6], "O51": [6.69, 3.94, 10.44], "O53": [1.48, 4.57, 0.5], "O55": [5.66, 6.86, 11.01], "O59": [7.53, 2.81, 2.69], "O61": [8.24, 5.41, 3.43], "O64": [3.36, 8.86, 7.25], "O65": [8.06, 9.38, 4.94], "O66": [10.71, -0.45, -0.05], "O67": [5.31, 7.77, 2.0], "O68": [5.98, 7.25, 8.38], "O69": [3.89, 5.45, 7.59], "O70": [5.56, 2.78, 7.79], "O74": [8.94, 4.42, 7.71], "O75": [5.78, 8.18, 6.09], "Ta79": [6.81, 4.29, 3.75], "Ta84": [7.78, 8.14, 8.56], "Ta87": [8.08, 0.44, 8.11], "Ta91": [5.27, 6.35, 6.58], "Ta92": [6.37, 5.67, 9.67], "Ta94": [7.36, 3.29, 7.26], "In105": [6.21, 10.24, 5.41]}}, {"charge": "−2", "unpaired_electrons": 0, "lowest_of_the_charges_tried_at_fermi_levels": "above 2.03 eV and below 4.37 eV", "formation_energy_in_r2scan_ev": 9.61, "correction_included_in_hse06_ev": 0.24, "bonds_of_the_added_In": "O at 2.04, O at 2.09, O at 2.10, O at 2.15, O at 2.40 Å", "other_minima": [{"uncorrected_energy_over_this_in_hse06_ev": 0.35, "unpaired_electrons": 0}], "unpaired_electrons_tried_in_either_method": [0], "starts": {"HSE06": 4, "r²SCAN": 15}, "largest_force_ev_per_angstrom": 0.032, "relaxed_positions_of_atoms_that_moved_over_0.15_angstrom": {"O2": [3.2, 2.19, 7.18], "O3": [4.08, 4.85, 0.12], "O4": [5.79, 5.38, 5.03], "O6": [4.41, 9.48, 4.62], "O9": [0.85, 4.25, 7.47], "O14": [8.84, 10.93, 9.6], "O16": [3.39, 5.65, 3.02], "O19": [4.61, 2.2, 10.3], "O20": [6.49, 5.06, 7.71], "O21": [6.22, 0.59, 9.31], "O22": [9.69, 0.12, 7.13], "O23": [9.7, 6.19, 5.41], "O25": [3.67, 6.88, 5.41], "O29": [2.7, 3.72, 9.32], "O31": [7.98, 2.25, 8.99], "O34": [7.54, 3.66, 5.45], "O41": [5.89, 5.04, 2.2], "O44": [1.79, 1.74, 10.99], "O45": [2.09, 7.59, 9.23], "O49": [5.0, 11.22, 6.82], "O50": [7.53, 1.47, 6.62], "O51": [6.68, 3.94, 10.44], "O53": [1.48, 4.55, 0.52], "O55": [5.68, 6.86, 11.05], "O59": [7.54, 2.79, 2.69], "O61": [8.23, 5.41, 3.42], "O64": [3.43, 8.88, 7.24], "O65": [8.09, 9.35, 4.97], "O67": [5.29, 7.77, 2.03], "O68": [5.97, 7.25, 8.47], "O69": [3.89, 5.48, 7.65], "O70": [5.63, 2.79, 7.83], "O74": [8.99, 4.43, 7.76], "O75": [5.99, 7.93, 6.03], "Ta84": [7.76, 8.12, 8.58], "Ta87": [8.05, 0.45, 8.11], "Ta91": [5.3, 6.35, 6.5], "Ta92": [6.36, 5.69, 9.67], "Ta94": [7.42, 3.32, 7.28], "In105": [6.17, 9.95, 5.55]}}, {"charge": "−3", "unpaired_electrons": 1, "carriers": "on or beside the defect", "formation_energy_in_r2scan_ev": 13.6, "correction_included_in_hse06_ev": 0.51, "bonds_of_the_added_In": "O at 2.07, O at 2.10, O at 2.19 Å", "atoms_with_most_spin": [{"atom": "In105", "spin": 0.48}], "unpaired_electrons_tried_in_either_method": [1], "starts": {"HSE06": 2, "r²SCAN": 21}, "largest_force_ev_per_angstrom": 0.024, "relaxed_positions_of_atoms_that_moved_over_0.15_angstrom": {"O2": [3.76, 2.38, 7.26], "O4": [5.96, 5.42, 5.2], "O6": [4.39, 9.7, 4.88], "O7": [9.0, 10.68, 2.15], "O8": [0.35, 1.03, 8.4], "O9": [0.94, 3.96, 7.27], "O10": [9.92, 7.55, 3.43], "O14": [8.72, 10.95, 9.62], "O17": [2.97, 0.4, 9.17], "O19": [4.73, 2.35, 10.14], "O20": [6.33, 4.31, 8.25], "O21": [6.24, 0.5, 9.65], "O22": [9.52, -0.53, 7.15], "O23": [9.86, 6.16, 5.39], "O24": [10.0, 3.25, 5.74], "O25": [3.74, 6.97, 5.17], "O26": [0.5, 4.94, 4.77], "O27": [10.22, 3.5, 3.16], "O29": [2.68, 3.82, 9.26], "O30": [0.23, 6.45, 7.53], "O31": [7.87, 2.27, 9.21], "O33": [0.93, 9.85, 8.57], "O34": [7.29, 3.41, 5.51], "O35": [7.1, 9.61, 7.97], "O36": [0.1, 6.69, 10.23], "O38": [0.92, 6.05, 2.75], "O39": [8.71, 1.06, 4.07], "O40": [1.43, 7.48, 4.92], "O42": [2.28, 9.38, 3.39], "O44": [1.65, 1.95, 10.93], "O45": [2.09, 7.86, 9.33], "O46": [1.67, 10.39, 5.74], "O49": [4.46, 10.51, 7.79], "O50": [8.73, 1.67, 7.04], "O51": [6.84, 3.97, 10.9], "O54": [2.85, 4.46, 5.46], "O55": [5.62, 6.93, 10.98], "O57": [8.08, 1.19, 0.51], "O59": [7.5, 2.79, 2.75], "O60": [0.21, 1.04, 5.46], "O62": [7.31, 8.91, 10.48], "O64": [3.08, 8.6, 7.2], "O65": [8.18, 9.05, 4.83], "O66": [10.61, -0.31, -0.05], "O67": [5.31, 7.83, 1.98], "O68": [6.13, 6.88, 8.29], "O69": [3.88, 5.57, 7.61], "O70": [6.28, 1.56, 7.38], "O72": [2.0, 10.0, 10.9], "O73": [10.97, 8.67, 6.82], "O74": [9.07, 4.51, 7.68], "O75": [5.98, 8.06, 6.05], "Ta76": [8.62, 10.2, 11.36], "Ta78": [6.69, 2.1, 10.76], "Ta81": [2.89, 8.83, 5.34], "Ta82": [2.85, 4.02, 7.35], "Ta83": [1.07, 0.41, 10.09], "Ta87": [7.9, 0.39, 8.16], "Ta88": [3.08, 9.49, 8.93], "Ta90": [11.16, 10.67, 7.12], "Ta91": [5.2, 6.52, 6.43], "Ta94": [7.68, 3.24, 7.31], "Ta96": [4.7, 1.15, 8.45], "Ta99": [10.68, 4.79, 6.7], "Ta100": [0.27, 7.87, 8.7], "Ta101": [9.64, 8.16, 5.4], "In105": [6.36, 10.03, 5.54]}}, {"charge": "−4", "unpaired_electrons": 0, "carriers": "on or beside the defect", "lowest_of_the_charges_tried_at_fermi_levels": "above 4.37 eV", "formation_energy_in_r2scan_ev": 16.78, "correction_included_in_hse06_ev": 0.94, "bonds_of_the_added_In": "O at 2.15, O at 2.19, O at 2.37, Ta at 2.96 Å", "other_minima": [{"uncorrected_energy_over_this_in_hse06_ev": 0.27, "unpaired_electrons": 0}, {"uncorrected_energy_over_this_in_hse06_ev": 1.07, "unpaired_electrons": 2, "carriers": "some trapped elsewhere in the film"}], "unpaired_electrons_tried_in_either_method": [0, 2], "starts": {"HSE06": 4, "r²SCAN": 32}, "largest_force_ev_per_angstrom": 0.045, "relaxed_positions_of_atoms_that_moved_over_0.15_angstrom": {"O2": [3.7, 2.39, 7.25], "O4": [6.0, 5.49, 5.16], "O6": [4.39, 9.73, 4.91], "O7": [8.98, 10.67, 2.16], "O8": [0.32, 1.04, 8.4], "O9": [0.93, 3.94, 7.26], "O10": [9.96, 7.53, 3.43], "O12": [9.72, 8.27, 9.31], "O14": [8.65, 10.89, 9.61], "O17": [2.94, 0.42, 9.17], "O19": [4.71, 2.36, 10.14], "O20": [6.33, 4.28, 8.27], "O21": [6.21, 0.49, 9.62], "O22": [9.51, -0.57, 7.16], "O23": [9.84, 6.11, 5.37], "O24": [9.98, 3.25, 5.75], "O25": [3.74, 6.99, 5.18], "O26": [0.5, 4.93, 4.77], "O27": [10.21, 3.49, 3.16], "O29": [2.68, 3.86, 9.25], "O30": [0.26, 6.44, 7.5], "O31": [7.88, 2.24, 9.19], "O33": [0.93, 9.87, 8.59], "O34": [7.29, 3.45, 5.51], "O35": [7.14, 9.48, 8.15], "O36": [0.16, 6.64, 10.2], "O38": [0.94, 6.04, 2.75], "O39": [8.69, 1.05, 4.07], "O40": [1.42, 7.48, 4.92], "O42": [2.28, 9.39, 3.39], "O43": [8.66, 7.5, 7.03], "O44": [1.64, 1.98, 10.92], "O45": [2.1, 7.89, 9.36], "O46": [1.67, 10.41, 5.74], "O49": [4.45, 10.55, 7.79], "O50": [8.69, 1.64, 7.01], "O51": [6.85, 3.93, 10.89], "O54": [2.85, 4.48, 5.45], "O55": [5.56, 6.95, 10.97], "O57": [8.08, 1.2, 0.51], "O59": [7.49, 2.79, 2.76], "O60": [0.19, 1.04, 5.47], "O62": [7.33, 8.82, 10.58], "O64": [3.05, 8.63, 7.21], "O65": [8.19, 8.93, 4.84], "O66": [10.59, -0.27, -0.06], "O67": [5.33, 7.83, 1.98], "O68": [6.16, 6.82, 8.29], "O69": [3.89, 5.59, 7.59], "O70": [6.22, 1.67, 7.41], "O71": [10.7, 9.68, 4.33], "O72": [1.99, 10.04, 10.91], "O73": [11.0, 8.66, 6.87], "O74": [9.09, 4.5, 7.72], "O75": [5.95, 8.12, 6.11], "Ta76": [8.6, 10.2, 11.35], "Ta78": [6.71, 2.07, 10.73], "Ta81": [2.91, 8.85, 5.34], "Ta82": [2.84, 4.05, 7.34], "Ta83": [1.05, 0.43, 10.09], "Ta84": [7.89, 7.88, 8.66], "Ta87": [7.82, 0.34, 8.08], "Ta88": [3.07, 9.52, 8.94], "Ta90": [11.13, 10.66, 7.13], "Ta91": [5.23, 6.55, 6.43], "Ta94": [7.68, 3.22, 7.32], "Ta96": [4.67, 1.19, 8.44], "Ta99": [10.67, 4.78, 6.71], "Ta100": [0.29, 7.88, 8.68], "Ta101": [9.66, 8.13, 5.41], "In105": [6.38, 10.19, 5.71]}}]}